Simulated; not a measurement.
{"formula": "Y3Pd2Zn", "space_group": "P4/mmm", "property": "optical response and colour of a metal", "method": {"name": "r²SCAN", "program": "dft", "known_error": "In our tests on 21 metals, its reflectance near 633 nm missed the measured one by 4 percentage points in the median, but by 19 to 28 in copper, TiN and AuAl₂, and in an earlier test by 38 in VN."}, "notes": ["The spectrum is that of independent particles, without local fields or spin–orbit coupling. The free electrons' damping isn't calculated, but taken as 0.1 eV. The transitions between bands are smeared by 0.1 eV, and their lifetimes, which would smooth peaks and dips, are left out.", "A reflectance is a flat surface's at normal incidence, and the colour is that of its mirror reflection in daylight. They and ε are means over polarisations. The film is free-standing and has that mean ε, and the sunlight is AM1.5G. The sphere is far smaller than the wavelength, and a value for a range is a mean over photon energy.", "The lowest plasmon is taken as the first energy at which ε₁ rises through zero with an ε₂ under 2, or under 5 if that zero is sharp. The strongest peak of energy loss can lie far higher. Over 8 eV ε₁ often grazes zero, so the plasmon can be many eV wide, and another zero could have counted. Its energy hasn't been tested against measurement."], "values": {"unscreened_plasma_energy_of_free_electrons_eV": 4.54, "least_unscreened_plasma_energy_over_polarisations_eV": 3.23, "polarisation_of_plasmon_and_onset": "across c", "lowest_plasmon_eV": 11.51, "interband_onset_eV": null, "reflectance_percent": {"450 nm": 32, "550 nm": 51, "633 nm": 58, "650 nm": 58}, "permittivity_at_633_nm": {"ε1": -6.2, "ε2": 11}, "interband_ε2": {"0.5 eV": 67, "0.75 eV": 54, "1 eV": 24, "1.25 eV": 20, "1.5 eV": 14, "2 eV": 10, "3 eV": 6.5, "5 eV": 9.0}, "plasmonic_quality_−ε1/ε2_at_633_nm": 0.55, "colour_CIELAB": {"L*": 77, "a*": 3, "b*": 21, "C*": 21}, "sunlight_absorbed_by_an_opaque_piece_percent": 40, "daylight_through_a_10_nm_film_percent": 47, "width_of_hyperbolic_range_eV": 0.0, "absorption_of_a_small_sphere_in_water_um2_per_um3": {"400 to 700 nm": 29, "700 to 1350 nm": 6.7}, "mean_interband_ε2_from_800_to_2500_nm": 34}, "structure": {"cell": {"a": 3.538, "c": 10.43}, "sites": [["Y", "1a", 0, 0, 0], ["Y", "2g", 0, 0, 0.329], ["Pd", "2h", 0.5, 0.5, 0.1659], ["Zn", "1d", 0.5, 0.5, 0.5]], "relaxed_in": "r²SCAN", "starting_structure": "a calculated one from the Alexandria database"}, "ground_state": {"method": "r²SCAN", "program": "dft", "energy_above_hull_meV_per_atom": 20, "magnetic_order": "none"}, "notes_on_the_results": {"notes": ["The free electrons' plasma energy is 4.54 eV (5.1 across c and 3.2 along c). The plasmon is given for light polarised across c, where the crystal conducts best. That polarisation's ε₁ first rises through zero at 2.68 eV, but with an ε₂ of 5.7 that is too damped to count as a plasmon. The lowest zero that is sharp, or has little loss, is the plasmon at 11.51 eV.", "Up to 8 eV, the mean ε₂ of the transitions between bands has a local peak of 11 at 4.4 eV. For light polarised across c, the ε₂ of the transitions between bands is already over 1 at 0.3 eV, the lowest energy that is looked at, so no onset is given. A clear window, in which it stays under 1 just above the plasmon, is looked for only where the plasmon lies under 5 eV.", "Between 0.5 and 5 eV, a small sphere of it in water absorbs with its most prominent peak at 2.34 eV, where its cross-section for each volume is 38 μm² per μm³ and ε is −2.1 + 5.8i for the polarisation that absorbs most. By 5 eV that cross-section has risen further, to 56. The sphere's plasmon needs ε₁ near −3.5 and a small ε₂.", "From 2.48 eV to 2.67 eV, ε₁ is negative for one polarisation and positive for another, and that is the widest of several such stretches. But to count as hyperbolic it has to be larger in size than ε₂ in both, and no such range is 0.05 eV wide. Within that stretch it comes nearest at 2.56 eV, where ε is −0.91 + 6.1i across c and 0.48 + 7.0i along c."]}, "run_times": {"this_property": ["r²SCAN single point with independent-particle optics (6 atoms, 432 k-points, 106 bands, k·p interpolation between the k-points): 62 s on 4 vCPUs (AMD EPYC)."]}}